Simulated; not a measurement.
{"formula": "Sm2Mn2Fe15", "space_group": "R-3m", "property": "orbital make-up of the electronic states", "method": {"name": "r²SCAN, with Löwdin's projections of the states", "program": "our DFT code", "known_error": "In our tests on 61 crystals, our DFT code and VASP agreed within 0.05 eV on a centre and 1 point on a share nine times in ten, but another choice of orbitals often changes a share by 10 to 60% of itself, and typically moves a centre by 0.1 eV, or by 0.3 for an early metal's d and 0.7 for a metal's p."}, "notes": ["Our DFT code projects the states on free atoms' orbitals, made orthogonal by Löwdin's method, and our own script averages over energy, so counts and shares are approximate.", "A shell's centre is the mean energy of the middle 80% of its filled states, over all its element's atoms, and its marks are the means around their 10% and 90% points. Its count includes its share of the bonds, so a formally empty shell has one too.", "Energies are from the Fermi level, and states are counted down to −12 eV, or −17 for Sm 5d. A shell may have gaps between its marks, so its centre is a mean and needn't be a level. Weight in a distant band can pull a mark far out, and the centre too.", "Densities of states are of both spins, and are converged to about 5%, except beside narrow peaks and in dips. Those at the Fermi level are averaged over about 0.1 eV, so beside a steep edge they take in its tail.", "The rest of the states lies in shells that aren't named, such as most elements' outer s, or in no orbital, as between the atoms. Most metals' empty p shells aren't projected on, so their neighbours' counts and shares take in part of that weight.", "The d shell of Sm is wide enough to take in part of the neighbours' states, so its weight in the filled states and at the Fermi level can be too high.", "The remaining notes are on the crystal's structure and ground state.", "Sm is calculated as trivalent, with its 4f electrons held in the core, so their moment and levels are left out. Its PAW file is pslibrary's, regenerated with an added f projector that was set by agreement with VASP.", "r²SCAN puts the magnetic metals Cr, Fe and Co too low in energy beside many of their compounds, so one that has been made can seem unstable, most of all where that element is among its competing phases.", "r²SCAN can give a metal moments that are too large, or that the real one lacks, and can choose the wrong order."], "structure": {"cell": {"a": 8.675, "c": 12.416}, "sites": [["Sm", "6c", 0, 0, 0.3437], ["Mn", "6c", 0, 0, 0.1026], ["Fe", "9d", 0.5, 0, 0.5], ["Fe", "18f", 0.295, 0, 0], ["Fe", "18h", 0.1671, 0.8329, 0.1762]], "relaxed_in": "r²SCAN", "starting_structure": "a calculated one from the Materials Project"}, "values": {"filled_shells": {"Sm 5d": {"electrons_per_atom": 2.6, "centre_eV": -2.17, "lower_mark_eV": -4.6, "upper_mark_eV": -0.4}, "Mn 3d": {"electrons_per_atom": 5.7, "centre_eV": -2.2, "lower_mark_eV": -4.1, "upper_mark_eV": -0.8}, "Fe 3d": {"electrons_per_atom": 6.7, "centre_eV": -2.36, "lower_mark_eV": -4.2, "upper_mark_eV": -0.7}}, "states_at_the_fermi_level_per_eV_per_atom": 0.8, "mean_states_per_eV_per_atom_in_ranges_from_the_fermi_level": {"−1.5 to 0 eV": 1.48, "−0.3 to 0 eV": 0.78, "0 to 0.3 eV": 0.55, "0 to 1.5 eV": 0.7}, "shares_at_the_fermi_level_percent": {"Fe 3d": 67, "Mn 3d": 10, "Sm 5d": 7, "the rest": 17}, "states_at_the_fermi_level_per_eV_per_atom_of_its_element": {"Sm 5d": 0.51, "Mn 3d": 0.73, "Fe 3d": 0.68}}, "ground_state": {"method": "r²SCAN", "program": "our DFT code", "energy_above_hull_meV_per_atom": 63, "magnetic_order_without_4f_moments": "ferromagnetic"}, "notes_on_the_results": {"notes": ["Within 1.5 eV of the Fermi level the density of states, per eV and atom and averaged over about 0.1 eV, is highest (2.24) at −1.30 eV. Within 1.5 eV of the Fermi level it is lowest (0.46) at +1.00 eV."]}, "run_times": {"this_property": ["Our DFT code, r²SCAN single point with density of states (19 atoms, 6×6×6 k-mesh, 10×10×10 k-mesh for the density of states, spin-polarised): 98 s on 16 vCPUs (AMD EPYC)."]}}